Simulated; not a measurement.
{"formula": "LaPdPtGa", "space_group": "P-3m1", "property": "Bader charges", "method": {"name": "r²SCAN, with Bader's analysis of the density", "program": "our DFT code", "known_error": "In our tests on over 100 crystals, our DFT code's and VASP's mean charges of an element differed by 0.01 e in the median, and by about 0.3 e at most, in perchlorates, where our DFT code's match a calculation with all the electrons."}, "notes": ["Sites are numbered by element in the order of the structure's list, and are given only where an element's atoms differ by 0.05 e or more.", "A Bader charge is not an oxidation state: in a salt it's usually smaller, and in an alloy it also counts how the atoms share the space.", "Our own script averages the atoms' charges, and gives any maximum of the density on a bond between two like atoms of a non-metal or metalloid to those atoms.", "Electrons between the atoms, as in an electride, count as an atom's unless the density has a maximum there.", "The values leave out spin–orbit coupling."], "values": {"mean_charges_e": {"La": 1.61, "Pd": -0.79, "Pt": -1.18, "Ga": 0.36}, "charges_of_unlike_sites_e": {"Ga1": 0.51, "Ga2": 0.21}, "mean_basin_volumes_Å3": {"La": 21.5, "Pd": 21.1, "Pt": 24.0, "Ga": 16.2}}, "structure": {"cell": {"a": 4.414, "c": 9.818}, "sites": [["La", "2d", "1/3", "2/3", 0.2452], ["Pd", "2d", "1/3", "2/3", 0.561], ["Pt", "2d", "1/3", "2/3", 0.9279], ["Ga", "1a", 0, 0, 0], ["Ga", "1b", 0, 0, 0.5]], "relaxed_in": "r²SCAN", "starting_structure": "a calculated one from the Open Quantum Materials Database"}, "ground_state": {"method": "r²SCAN", "program": "our DFT code", "energy_above_hull_meV_per_atom": 49, "magnetic_order": "none"}, "run_times": {"this_property": ["Our DFT code, r²SCAN single point with Bader charges (8 atoms, 605 k-points): 19 s on 4 vCPUs (AMD EPYC)."]}}